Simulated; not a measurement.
{"formula": "Na3Li2Co3N3", "space_group": "P-62m", "property": "band gap", "method": {"name": "HSE06, without phonons or spin–orbit coupling", "program": "dft", "known_error": "In our tests on 44 magnetic insulators of 3d metals, HSE06 missed the measured gap, mostly an edge of absorption, by 0.7 eV on average, and was usually too wide."}, "notes": ["Whether the gap is direct is judged in the zone of the magnetic cell, which is twice as large as the crystal's primitive cell and folds its bands.", "HSE06 can open a false gap in a magnetic chalcogenide, pnictide or intermetallic compound of V, Cr, Fe, Co or Ni that is really a metal, or make a real gap far too wide: in one of our tests three times the measured one.", "The remaining notes are on the crystal's structure and ground state.", "r²SCAN can choose the wrong magnetic order, or give one to a crystal that really has none."], "caution": "The crystal's structure or ground state is in some doubt; see the notes after the results.", "values": {"band_gap_eV": 0.91, "gap_type": "indirect", "least_direct_gap_eV": 1.07}, "structure": {"cell": {"a": 7.195, "c": 3.499}, "sites": [["Na", "3f", 0.2588, 0, 0], ["Li", "2c", "1/3", "2/3", 0], ["Co", "3g", 0.606, 0, 0.5], ["N", "3f", 0.6042, 0, 0]], "relaxed_in": "r²SCAN", "starting_structure": "a calculated one, made by putting other elements into a structure from the Materials Project or the Crystallography Open Database and relaxing it with the learned potential PET-OMat"}, "ground_state": {"method": "r²SCAN", "program": "dft", "energy_above_hull_meV_per_atom": 0, "band_gap_eV": 0.1, "magnetic_order": "antiferromagnetic"}, "notes_on_the_results": {"notes": ["The remaining notes are on the crystal's structure and ground state.", "In its magnetic order, a distortion strains the crystal by up to 0.7% and shifts atoms by up to 0.03 Å, which is averaged out in the structure that is given.", "Calculated moments can open a gap as narrow as this crystal's in one that is really a metal, as r²SCAN's do in TaSe₂, though a real gap may also be wider."]}, "run_times": {"this_property": ["HSE06 single point with band energies, 2 runs (22 atoms, 3×3×3 k-mesh, bands at 9 k-points, spin-polarised): 93 s to 1.8 min each on 16 vCPUs (Intel Xeon).", "PBEsol+U single point, 2 runs (22 atoms, 12 k-points, spin-polarised): 10 to 19 s each on 4 vCPUs (AMD EPYC).", "PBEsol+U search for the lowest filling of the orbitals (22 atoms, 12 k-points, spin-polarised, light settings): 73 s on 4 vCPUs (AMD EPYC).", "Together these used 60 vCPU-minutes."]}}